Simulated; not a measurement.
{"formula": "C16H13IOSe", "space_group": "P-1", "property": "Bader charges", "method": {"name": "r²SCAN+rVV10, with Bader's analysis of the density", "program": "our DFT code", "known_error": "In our tests on over 100 crystals, our DFT code's and VASP's mean charges of an element differed by 0.01 e in the median, and by about 0.3 e at most, in perchlorates, where our DFT code's match a calculation with all the electrons."}, "notes": ["Sites are numbered by element in the order of the structure's list, and are given only where an element's atoms differ by 0.05 e or more.", "A Bader charge is not an oxidation state: in a salt it's usually smaller, and in an alloy it also counts how the atoms share the space.", "Our own script averages the atoms' charges, and gives any maximum of the density on a bond between two like atoms of a non-metal or metalloid to those atoms.", "The values leave out spin–orbit coupling.", "The remaining notes are on the crystal's structure and ground state.", "In a crystal of molecules, the gap in r²SCAN+rVV10 was typically 35 to 45% narrower than by G₀W₀ in our tests."], "structure": {"cell": {"a": 8.299, "b": 9.143, "c": 10.609, "alpha": 85.6, "beta": 69.23, "gamma": 67.3}, "sites": [["C", "2i", 0.0528, 0.0313, 0.2847], ["C", "2i", 0.1389, 0.9077, 0.353], ["C", "2i", 0.1588, 0.1039, 0.1908], ["C", "2i", 0.2251, 0.5589, 0.1847], ["C", "2i", 0.23, 0.5549, 0.5775], ["C", "2i", 0.2376, 0.4639, 0.9643], ["C", "2i", 0.2472, 0.577, 0.0386], ["C", "2i", 0.258, 0.3888, 0.6194], ["C", "2i", 0.261, 0.4753, 0.8271], ["C", "2i", 0.2821, 0.7059, 0.9725], ["C", "2i", 0.2665, 0.3528, 0.7427], ["C", "2i", 0.294, 0.6072, 0.7645], ["C", "2i", 0.3065, 0.7206, 0.8364], ["C", "2i", 0.3288, 0.8552, 0.3275], ["C", "2i", 0.35, 0.052, 0.1635], ["C", "2i", 0.4354, 0.9258, 0.2311], ["H", "2i", 0.0958, 0.9288, 0.6943], ["H", "2i", 0.0569, 0.8521, 0.4277], ["H", "2i", 0.0801, 0.6309, 0.6135], ["H", "2i", 0.0929, 0.1996, 0.1363], ["H", "2i", 0.2081, 0.448, 0.2177], ["H", "2i", 0.213, 0.362, 1.0128], ["H", "2i", 0.1039, 0.6571, 0.2492], ["H", "2i", 0.2871, 0.5568, 0.4681], ["H", "2i", 0.2902, 0.7958, 0.0287], ["H", "2i", 0.3357, 0.819, 0.7841], ["H", "2i", 0.3475, 0.5586, 0.202], ["H", "2i", 0.3934, 0.7608, 0.3834], ["H", "2i", 0.4315, 0.1087, 0.0891], ["O", "2i", 0.3261, 0.6217, 0.6293], ["Se", "2i", 0.3007, 0.145, 0.807], ["I", "2i", 0.2847, 0.23, 0.4759]], "relaxed_in": "r²SCAN+rVV10", "starting_structure": "a measured one from the Crystallography Open Database"}, "values": {"mean_charges_e": {"C": 0.0, "H": 0.05, "O": -1.14, "Se": 0.3, "I": 0.18}, "charges_of_unlike_sites_e": {"C1": -0.04, "C2": -0.04, "C3": -0.05, "C4": -0.01, "C5": 0.5, "C6": -0.03, "C7": 0.01, "C8": -0.26, "C9": 0.0, "C10": -0.04, "C11": -0.17, "C12": 0.48, "C13": -0.01, "C14": -0.02, "C15": -0.04, "C16": -0.27, "H1": 0.07, "H2": 0.06, "H3": 0.05, "H4": 0.06, "H5": 0.01, "H6": 0.05, "H7": 0.02, "H8": 0.07, "H9": 0.05, "H10": 0.06, "H11": 0.03, "H12": 0.07, "H13": 0.06}, "mean_basin_volumes_Å3": {"C": 10.6, "H": 6.6, "O": 13.9, "Se": 29.9, "I": 43.9}}, "ground_state": {"method": "r²SCAN+rVV10", "program": "our DFT code", "energy_above_hull_meV_per_atom": 218, "magnetic_order": "none"}, "notes_on_the_results": {"notes": ["The remaining notes are on the crystal's structure and ground state.", "Its volume ends 7% smaller than in the measured structure from which it began. The calculation leaves out thermal and zero-point expansion."]}, "run_times": {"this_property": ["Our DFT code, r²SCAN+rVV10 single point with Bader charges (64 atoms, 75 k-points): 26 s on 16 vCPUs (AMD EPYC)."]}}